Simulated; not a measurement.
{"formula": "Ta3GaC", "space_group": "Cmcm", "property": "optical response and colour of a metal", "method": {"name": "r²SCAN", "program": "dft", "known_error": "In our tests on 21 metals, its reflectance near 633 nm missed the measured one by 4 percentage points in the median, but by 19 to 28 in copper, TiN and AuAl₂, and in an earlier test by 38 in VN."}, "notes": ["The spectrum is that of independent particles, without local fields or spin–orbit coupling. The free electrons' damping isn't calculated, but taken as 0.1 eV. The transitions between bands are smeared by 0.1 eV, and their lifetimes, which would smooth peaks and dips, are left out.", "A reflectance is a flat surface's at normal incidence, and the colour is that of its mirror reflection in daylight. They and ε are means over polarisations. The film is free-standing and has that mean ε, and the sunlight is AM1.5G. The sphere is far smaller than the wavelength, and a value for a range is a mean over photon energy.", "The lowest plasmon is taken as the first energy at which ε₁ rises through zero with an ε₂ under 2, or under 5 if that zero is sharp. The strongest peak of energy loss can lie far higher. Over 8 eV ε₁ often grazes zero, so the plasmon can be many eV wide, and another zero could have counted. Its energy hasn't been tested against measurement."], "values": {"unscreened_plasma_energy_of_free_electrons_eV": 3.45, "least_unscreened_plasma_energy_over_polarisations_eV": 2.8, "polarisation_of_plasmon_and_onset": "along c", "lowest_plasmon_eV": 20.89, "interband_onset_eV": null, "reflectance_percent": {"450 nm": 46, "550 nm": 51, "633 nm": 54, "650 nm": 55}, "permittivity_at_633_nm": {"ε1": 2.6, "ε2": 23}, "interband_ε2": {"0.5 eV": 47, "0.75 eV": 39, "1 eV": 33, "1.25 eV": 29, "1.5 eV": 25, "2 eV": 22, "3 eV": 16, "5 eV": 9.8}, "colour_CIELAB": {"L*": 77, "a*": 1, "b*": 5, "C*": 5}, "sunlight_absorbed_by_an_opaque_piece_percent": 45, "daylight_through_a_10_nm_film_percent": 23, "width_of_hyperbolic_range_eV": 0.0, "absorption_of_a_small_sphere_in_water_um2_per_um3": {"400 to 700 nm": 13, "700 to 1350 nm": 4.7}, "mean_interband_ε2_from_800_to_2500_nm": 34}, "structure": {"cell": {"a": 3.227, "b": 10.804, "c": 8.364}, "sites": [["Ta", "4c", 0, 0.0491, 0.25], ["Ta", "8f", 0, 0.3664, 0.0503], ["Ga", "4c", 0, 0.7427, 0.25], ["C", "4a", 0, 0, 0]], "relaxed_in": "r²SCAN", "starting_structure": "a calculated one from the Alexandria database"}, "ground_state": {"method": "r²SCAN", "program": "dft", "energy_above_hull_meV_per_atom": 4, "magnetic_order": "none"}, "notes_on_the_results": {"notes": ["The free electrons' plasma energy is 3.45 eV (3.5 along a, 2.8 along b and 3.9 along c). The plasmon is given for light polarised along c, where the crystal conducts best. That polarisation's ε₁ first rises through zero at 0.95 eV, but with an ε₂ of 29 that is too damped to count as a plasmon. The lowest zero that is sharp, or has little loss, is the plasmon at 20.89 eV.", "For light polarised along c, the ε₂ of the transitions between bands is already over 1 at 0.3 eV, the lowest energy that is looked at, so no onset is given. A clear window, in which it stays under 1 just above the plasmon, is looked for only where the plasmon lies under 5 eV.", "At 633 nm, depending on the polarisation, it reflects 55% along a, 56% along b and 52% along c, a contrast of 4 points.", "The absorption of a small sphere of it in water has no strong, clear peak between 0.5 and 5 eV, but rises to 48 μm² per μm³ by 5 eV. The sphere's plasmon needs ε₁ near −3.5 and a small ε₂.", "From 4.32 eV to 5.16 eV, ε₁ is negative for one polarisation and positive for another, and that is the widest of several such stretches. But to count as hyperbolic it has to be larger in size than ε₂ in both, and no such range is 0.05 eV wide. Within that stretch it comes nearest at 4.77 eV, where ε is −0.63 + 11i along a, −0.24 + 12i along b and 0.69 + 11i along c."]}, "run_times": {"this_property": ["r²SCAN single point with independent-particle optics (10 atoms, 432 k-points, 76 empty bands): 26 min on 4 vCPUs (AMD EPYC)."]}}